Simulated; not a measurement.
{"formula": "CsCdF3", "space_group": "Pm-3m", "property": "relaxed structure and formation energy", "method": {"name": "r²SCAN", "program": "dft", "known_error": "On oxides and halides in our tests, it missed measured formation enthalpies by 0.07 eV per atom and volumes by 1% on average. Its competing phases and elements may have used any of our builds. Put on one zero, their energies agreed within 0.13 meV per atom in nine of ten, but about one magnetic run in fifty ended in another state."}, "notes": ["A learned potential took the relaxation's first steps, and DFT finished it. No distortion of lower symmetry was looked for, except any that an order of spins or orbitals brings, so the crystal may be unstable against one.", "The hull is built from a list of measured and predicted phases of these elements, in the same method. Most of those were relaxed by a learned potential and then loosely by DFT, which in a few left the potential's cell as it was.", "The formation energy is relative to bcc Cs, hcp Cd and F₂ molecules.", "Our list of phases has no other structure of this formula, so none was compared.", "The relaxed crystal is itself among the listed phases, one from the Materials Project.", "The gap of a halide in r²SCAN is typically 25 to 35% too narrow, by our tests."], "values": {"formation_energy_eV_per_atom": -2.729, "energy_above_hull_meV_per_atom": 0, "cohesive_energy_eV_per_atom": 3.61, "band_gap_eV": 4.15, "gap_is_direct": false, "least_direct_gap_eV": 5.36, "density_g_per_cm3": 5.6, "volume_Å3_per_atom": 17.93, "magnetic_order": "none", "dimensions_of_bonding": 3, "is_polar": false, "nearest_neighbours_Å": {"Cd–F": 2.24, "Cs–F": 3.16}, "neighbours": {"Cs": "12 F at 3.16 Å [CsF₁₂ cuboctahedron]", "Cd": "6 F at 2.24 Å [CdF₆ octahedron]", "F": "2 Cd at 2.24 Å (180° apart) and 4 Cs at 3.16 Å"}, "shortest_distances_of_other_pairs_Å": {"Cs–Cd": 3.88}, "lowest_mixture_of_other_formulas": [{"formula": "Cs4Cd3F10", "space_group": "I4/mmm", "share_of_atoms": 0.85, "formation_energy_eV_per_atom": -2.752, "structure_is_from": "Alexandria"}, {"formula": "CdF2", "space_group": "Fm-3m", "share_of_atoms": 0.15, "formation_energy_eV_per_atom": -2.495, "structure_is_from": "the Materials Project"}], "energy_above_that_mixture_meV_per_atom": -16}, "measured": ["The measured isotropic shear modulus is 28.5 GPa, at room temperature (quoted by Vaitheeswaran et al., Physical Review B, 2010).", "The measured elastic constants are C₁₁ = 107.8 GPa, C₁₂ = 40.5 GPa and C₄₄ = 25 GPa, at room temperature (quoted by Vaitheeswaran et al., Physical Review B, 2010).", "Measured: density 5.639 g/cm³ (perovskite (cubic), 298 K, X-ray)."], "structure": {"cell": {"a": 4.476}, "sites": [["Cs", "1a", 0, 0, 0], ["Cd", "1b", 0.5, 0.5, 0.5], ["F", "3c", 0, 0.5, 0.5]], "relaxed_in": "r²SCAN", "before_relaxation": {"source": "a calculated one from the Materials Project", "space_group": "Pm-3m", "cell": {"a": 4.487}, "sites": [["Cs", "1a", 0, 0, 0], ["Cd", "1b", 0.5, 0.5, 0.5], ["F", "3c", 0, 0.5, 0.5]]}}, "notes_on_the_results": {"notes": ["Through its 6 F, Cd shares corners with 6 Cd (Cd–F–Cd 180°). That count leaves out Cs.", "No moments survive from a start with parallel spins.", "The band gap is indirect, from R to Γ. The least direct gap lies at Γ."]}, "run_times": {"relaxation_and_ground_state": ["r²SCAN single point, 2 runs (5 atoms): 5 s (5×5×5 k-mesh, spin-polarised) and 5 s (500 k-points) on 4 vCPUs (AMD EPYC).", "r²SCAN relaxation (5 atoms, 5×5×5 k-mesh, 4 steps): 5 s on 4 vCPUs (AMD EPYC).", "r²SCAN single point with band energies, 3 runs (5 atoms, 5×5×5 k-mesh): from 4 s (bands at 18 k-points) to 5 s (bands at 12 k-points) on 4 vCPUs, summing to 14 s.", "Together these used 1.9 vCPU-minutes."]}}